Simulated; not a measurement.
{"formula": "TiS3", "space_group": "P2_1/m", "property": "the band gap in LAK, TASK, mTASK or HLE17, semilocal stand-ins for a hybrid", "method": {"name": "a meta-GGA made for gaps, starting from the crystal as relaxed in r²SCAN+rVV10", "program": "VASP 6.6.1", "settings": {"functional": "HLE17"}, "run_in": "HLE17", "in_general": "Each meta-GGA is self-consistent on the ground state's structure and magnetic order, without spin–orbit coupling. In our tests against measured gaps, mean errors for s–p semiconductors and wide-gap insulators were: TASK +0.1 and −0.5 eV, mTASK +0.4 and +0.5, LAK −0.2 and −2.4, HLE17 −0.3 and −1.7, and r²SCAN −0.6 and −2.5. All were low for oxides with empty d shells, and TASK averaged −0.7 in oxides and fluorides. VASP gives the levels, and our own scripts find the band edges. Any check in GPAW calls Libxc through a wrapper of our own for LAK and HLE17, and makes some of its PAW files afresh.", "caveats": ["HLE17's authors scaled its exchange and correlation empirically, partly to match semiconductors' measured band gaps, and this crystal may have been among those used."]}, "values": {"band_gap_in_HLE17_in_eV": 0.65, "excess_of_the_least_direct_gap_over_the_band_gap_in_HLE17_in_eV": 0.01}, "structure": {"cell": {"a": 4.996, "b": 3.402, "c": 8.818, "beta": 97.44}, "sites": [["Ti", "2e", 0.2155, 0.25, 0.3476], ["S", "2e", 0.0293, 0.25, 0.822], ["S", "2e", 0.6227, 0.25, 0.8254], ["S", "2e", 0.7381, 0.25, 0.4498]], "relaxed_in": "r²SCAN+rVV10", "starting_structure": "a measured one from the Crystallography Open Database"}, "notes_on_the_results": {"notes": ["Band gap in HLE17, by VASP, on the structure that r²SCAN+rVV10 gave: 0.65 eV, indirect, from Γ to the zone-boundary point k = (0, 0, 0.5). The least direct gap is 0.66 eV, at the zone-boundary point k = (0, 0, 0.5). Here k is in the reciprocal axes of the conventional cell.", "Band gap in r²SCAN+rVV10 itself, by our DFT code in the ground state: 0.48 eV, indirect, from Γ to the zone-boundary point k = (0, 0, 0.5)."]}, "run_times": {"this_calculation": ["VASP, HLE17 ground state and band-edge search (8 atoms, 126 k-points): 5.7 min on 16 vCPUs (AMD EPYC)."]}}